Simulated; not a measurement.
{"formula": "Na2TlVBr6", "space_group": "P1", "property": "effective masses", "method": {"name": "r²SCAN+U+rVV10 without spin–orbit coupling or phonons, as the bare bands' conductivity masses, averaged over each edge's carriers at 300 K", "program": "The DFT code and BoltzTraP2 26.3.1"}, "notes": ["A carrier's mass is the harmonic mean over directions.", "The distance to the next band is the least at one k-point, among the states within 0.1 eV of the edge.", "A density-of-states mass is that of one band with both spins which would hold as many carriers.", "Spin–orbit coupling on its heavy atoms can change the masses markedly.", "The moments are held in their order, which a real crystal may have lost at 300 K. Another order, even of nearly the same energy, can halve or double a heavy mass.", "These masses can depend strongly on the U, and with the same U two codes differed by a quarter in one of our tests. Real carriers in such a crystal may hop as small polarons, which are left out.", "Coordinates of k are in the reciprocal axes of the conventional cell.", "The remaining notes are on the crystal's structure and ground state.", "In our tests on five chlorides and bromides, the gap in r²SCAN with a U was up to 1.5 eV too narrow.", "r²SCAN+U+rVV10 can choose the wrong magnetic order, or give one to a crystal that really has none.", "With a U, an order of the d orbitals can distort a crystal far more than it really does."], "caution": "Some of these results are doubtful; see the notes after them.", "structure": {"cell": {"a": 7.179, "b": 7.225, "c": 7.795, "alpha": 62.69, "beta": 62.83, "gamma": 60.4}, "sites": [["Na", "1a", 0, 0, 0], ["Na", "1a", 0.4772, 0.476, 0.5666], ["Tl", "1a", 0.1866, 0.1824, 0.4405], ["V", "1a", 0.6682, 0.6663, 0.9964], ["Br", "1a", 0.0389, 0.7338, 0.7799], ["Br", "1a", 0.2882, 0.6246, 0.231], ["Br", "1a", 0.4505, 0.0318, 0.777], ["Br", "1a", 0.628, 0.8492, 0.2315], ["Br", "1a", 0.744, 0.446, 0.7746], ["Br", "1a", 0.846, 0.2875, 0.2336]], "relaxed_in": "r²SCAN+U+rVV10 (U = 1 eV on V)", "starting_structure": "a calculated one from the Alexandria database"}, "values": {"electron_mass_mₑ": 5.1, "electron_masses_by_direction_mₑ": {"at 6° from [101]": 2.8, "at 25° from [10−1]": 7.2, "at 26° from the normal to the ac plane": 12}, "electron_density_of_states_mass_mₑ": 2.7, "effective_density_of_conduction_states_at_300_K_per_cm3": 1.1e+20, "conduction_bottom_at": "zone-boundary point k = (0, 0.5, 0)", "distance_to_the_next_conduction_band_of_its_spin_eV": 1.15, "distance_to_the_conduction_bottom_of_the_other_spin_eV": 1.24, "hole_mass_mₑ": 3.7, "hole_masses_by_direction_mₑ": {"at 20° from [10−1]": 2.2, "at 16° from the normal to the ac plane": 4.2, "at 21° from [101]": 8.4}, "hole_density_of_states_mass_mₑ": 5.1, "effective_density_of_valence_states_at_300_K_per_cm3": 2.9e+20, "valence_top_at": "near k = (0.23, 0.33, −0.28)", "distance_to_the_next_valence_band_of_its_spin_eV": 0.15, "distance_to_the_valence_top_of_the_other_spin_eV": 0.13}, "ground_state": {"method": "r²SCAN+U+rVV10", "program": "dft", "energy_above_hull_meV_per_atom": 55, "magnetic_order": "ferromagnetic", "kind_of_order_is_decided_in_this_method": false}, "notes_on_the_results": {"notes": ["HSE06 puts the valence top near k = (0.03, 0.04, 0.4), so the holes' masses may differ from these.", "The gap of these bands, 1.18 eV, is well under HSE06's, 2.16, but HSE06 can overstate the gaps of such compounds, so either may be the nearer.", "The remaining notes are on the crystal's structure and ground state.", "The crystal's relaxation began in space group R3 with 10 atoms in the primitive cell, and didn't keep that symmetry.", "The magnetic order is undecided, since the lowest states are too close to rank with confidence. The spins lie 7.2 Å or more apart and hardly couple, so they would be paramagnetic at all but the lowest temperatures.", "The gap depends on the order: in r²SCAN+U+rVV10 and on the same k-points, another state, with opposed spins and no net moment, has a gap that is 0.09 eV wider."], "on_the_method": {"known_error": "We have no test on magnets or on bands as narrow as its electrons' and holes', whose masses depend strongly on the functional and the U, and whose real carriers often hop as small polarons."}}, "run_times": {"this_property": ["r²SCAN+U+rVV10 single point with band energies, 6 runs (10 atoms, 144 k-points, spin-polarised): from 41 s (bands at 1 k-point) to 2.0 min (bands at 320 k-points) on 16 vCPUs (Intel Xeon), summing to 6.8 min.", "BoltzTraP2, band interpolation and Boltzmann transport (10 atoms, 5 bands, 634 irreducible k-points): 8 s on 4 vCPUs (Intel Xeon).", "Together these used 1.8 vCPU-hours."]}}